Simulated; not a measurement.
{"formula": "HfZrMoNi", "space_group": "F-43m", "property": "plasma frequency and Fermi velocity", "method": {"name": "r²SCAN", "program": "The DFT code and BoltzTraP2 26.3.1", "known_error": "In our tests on 28 metals, its plasma frequencies missed the measured ones by 13% in the median and were mostly too high, most of all in the magnets Fe and FeSn, at 1.7 and 2.6 times the measured."}, "notes": ["BoltzTraP2 interpolated the bands from 256 irreducible k-points. The sums over the Fermi surface are at 300 K, without spin–orbit coupling. The plasma frequency is Drude's, unscreened. All electrons are taken to have one mean free path λ, which isn't calculated. Correlations that make electrons heavier are left out."], "structure": {"cell": {"a": 6.494}, "sites": [["Hf", "4a", 0, 0, 0], ["Zr", "4b", 0.5, 0.5, 0.5], ["Mo", "4c", 0.25, 0.25, 0.25], ["Ni", "4d", 0.75, 0.75, 0.75]], "relaxed_in": "r²SCAN", "starting_structure": "a calculated one from the Alexandria database"}, "values": {"plasma_frequency_eV": 3.48, "rms_fermi_velocity_1e5_m_per_s": 4.07, "resistivity_times_mean_free_path_1e-16_ohm_m2": 17.5}, "ground_state": {"method": "r²SCAN", "program": "dft", "energy_above_hull_meV_per_atom": 107, "magnetic_order": "none"}, "notes_on_the_results": {"notes": ["On their own k-mesh, these sums have 0.48 states per eV and atom at the Fermi level."]}, "run_times": {"this_property": ["r²SCAN single point with band energies, 5 runs (4 atoms, 9×9×9 k-mesh): from 7 s (bands at 104 k-points) to 22 s (bands at 320 k-points) on 4 vCPUs, summing to 66 s.", "BoltzTraP2, band interpolation and Boltzmann transport, 3 runs (4 atoms, 4 bands): from 7 s (104 irreducible k-points) to 8 s (256 irreducible k-points) on 4 vCPUs (Intel Xeon), summing to 23 s.", "Together these used 5.9 vCPU-minutes."]}}